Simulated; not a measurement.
{"formula": "PbBi3O7", "space_group": "C222_1", "property": "magnetic ground state among collinear orders", "method": {"name": "r²SCAN", "program": "dft", "known_error": "On insulators without a U in our tests, it told rightly whether a magnet has a net moment or is an antiferromagnet in 124 of 135, missed measured ordered moments by 0.4 μB on average, and gave an order to 9 of 22 that really have none. Its competing phases and elements may have used any of our builds. Put on one zero, their energies agreed within 0.13 meV per atom in nine of ten, but about one magnetic run in fifty ended in another state."}, "notes": ["The moments are spins alone, and a site's is that within a sphere whose radius is about 0.4 of its atom's shortest bond.", "A label such as Bi2 counts that element's sites, in the structure's order.", "The values with spin–orbit coupling rest on a further run, with no atom moved and the spins started along c. All the others leave it out."], "caution": "Some of these results are doubtful; see the notes after them.", "values": {"magnetic_order": "antiferromagnetic", "kind_of_order_is_decided_in_this_method": true, "net_moment_μB_per_formula_unit": 0.0, "site_moments_μB": {"Bi2": [0.05, -0.05], "O1": [0.07, -0.07], "O2": [0.16, -0.16], "O3": [0.27, -0.27], "O4": [0.09, -0.09], "O5": [0.05, -0.05]}, "with_spin_orbit": {"sizes_of_spin_moments_μB": {"O": {"from": 0.05, "to": 0.28}}}, "without_it_on_the_same_k_points": {"sizes_of_spin_moments_μB": {"O": {"from": 0.05, "to": 0.27}}}, "list_of_orders": [{"order": "the ground state's order (spins opposed in all of the O2–O3 pairs at 3.10 Å, none at 3.91 Å, all of the O3–O3 pairs at 4.91 Å and none at 6.08 Å)", "energy_meV_per_magnetic_atom": -2.9}, {"order": "parallel spins", "energy_meV_per_magnetic_atom": 0}, {"order": "spins opposed in all of the O2–O3 pairs at 3.10 Å, half at 3.91 Å, half of the O3–O3 pairs at 4.91 Å and half at 6.08 Å", "energy_meV_per_magnetic_atom": 0.4}]}, "structure": {"cell": {"a": 7.89, "b": 10.925, "c": 7.809}, "sites": [["Pb", "4a", 0.0063, 0, 0], ["Bi", "4a", 0.5421, 0, 0], ["Bi", "8c", 0.2337, 0.2389, 0.2361], ["O", "4b", 0, 0.0834, 0.25], ["O", "4b", 0, 0.352, 0.25], ["O", "4b", 0, 0.6362, 0.25], ["O", "8c", 0.1883, 0.1411, 0.9556], ["O", "8c", 0.2197, 0.1153, 0.5467]], "relaxed_in": "r²SCAN", "starting_structure": "a calculated one from the Alexandria database"}, "ground_state": {"method": "r²SCAN", "program": "dft", "energy_above_hull_meV_per_atom": 61}, "notes_on_the_results": {"notes": ["By their coarse meshes of k-points, the list's energies can be several meV off.", "Spins are opposed in all of the O2–O3 pairs at 3.10 Å and in none at 3.91 Å. The spins form alternating (120) layers, 2.2 Å apart.", "This is the lowest state found from 21 collinear starts. The list's distances and energies, per magnetic atom, are from rougher runs with fewer k-points, on the structure relaxed from parallel spins. With the full k-points, and relaxed only where that promised a gain, this state lies 2.9 meV per magnetic atom below parallel spins. Relaxing this order promised next to no gain, so its structure is the one to which the parallel start relaxed. The list leaves out further states, from +0.8 up. The atoms that count as magnetic here are 2/7 of the O.", "The ground state's band edges weren't searched for again with spin–orbit coupling, so its gap with that may be too wide.", "In r²SCAN, a gap as narrow as this crystal's is often half the real one, or less.", "By the formula's charges, its Bi has a partly filled s shell, so in the real crystal those ions may split into two valences, and have no moments. In our tests the lowest forms of BaBiO₃, SrBiO₃ and BiO₂ had two Bi sites and no moments."]}}